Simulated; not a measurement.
{"series": "Interstitials in the middle of the oxide, in a stack of amorphous Al₂O₃ between TiN(001) electrodes, by the element", "what_changes": "the element", "about": "These values are gathered from the members' own records, and the series may have further members that aren't given here. A pair of members is compared in the methods that have both. The methods disagree on it if two put it in opposite orders, each by more than any stated margin, and it's otherwise too close to tell if one is within that margin. Signs are counted likewise. A percentage is null where the mean size is within the margin. Agreement between methods doesn't show that they're right.", "quantities": [{"quantity": "the formation energy at the electrode's Fermi level, with atoms from their elements, in eV", "methods_and_checks": ["Plane-wave PAW DFT, with waves that fade out about a cutoff of 510 eV and end at 561, a shifted 2×2×1 k-mesh and 0.2 eV of Gaussian smearing, extrapolated to none. The meta-GGA r²SCAN relaxed all the atoms, and so did the screened hybrid HSE06 for a defect that was put over 3.5 Å into the oxide. The other values, with the meta-GGA LAK's and the GGA PBEsol's, are single points on r²SCAN's structures. Each functional's last run had a search for lower electronic states, and a free spin unless a note says otherwise. A hybrid gives the oxide the widest gap of these, and is the least suited to the metal. Against 10 measured barriers for electrons, in stacks with stoichiometric interfaces, HSE06 was 1.34 eV off on average (42% of their size), mostly too low. That failed our check, as it did no better between like cases than predicting no change. Against 8 measured barriers for electrons, in stacks with oxidised interfaces, HSE06 was 0.80 eV off on average (25% of their size), mostly too low. That failed our check, as it did no better between like cases than predicting no change. A defect's shift of the barrier had the measured sign in 9 of 9 cases in HSE06, as a median over sites, though 7 of those medians were under 0.1 eV. No formation energy or size of a shift was checked. The cell is neutral, so any charge on the defect comes from the electrodes, whose Fermi level sets it. Every value is for this cell's 8.6 × 10¹³ defects per cm², with no correction to a lone defect. Inside the oxide that density favours smaller charges, lowers a positive defect's levels and raises a negative one's. No value has vibrations or temperature. In r²SCAN this glass's bands lie about 0.6 eV lower in its middle than near its faces, which a charged defect feels, and which the given edges average out. "], "members": [{"member": "H, 7.4 Å from the electrode's outer plane at interface 1, in the amorphous Al₂O₃", "note": "Its charge state is −1 in HSE06, LAK and r²SCAN. In HSE06 and r²SCAN the bonding also changed over 5 Å from the defect (N4–Al239 and Al174–O274), which is particular to this model, and the bands' shifts include that dipole. In HSE06 the spins of far atoms differ from the clean stack's, which adds noise to that energy. So the bands' shifts may include about that much of the stack's own rearrangement.", "HSE06": -0.25, "LAK": -0.46, "r²SCAN": -0.35}, {"member": "O, 7.4 Å from the electrode's outer plane at interface 1, in the amorphous Al₂O₃", "note": "Its charge state is −2 in HSE06, LAK and r²SCAN. In r²SCAN Al289 has left its site, 7.2 Å from the electrode's outer plane at interface 1, in the amorphous Al₂O₃, for a place 1.7 Å away and 7.1 Å from the electrode's outer plane at interface 1, in the amorphous Al₂O₃. So the values are of the defect together with that rearrangement. In HSE06 and r²SCAN the bonding also changed over 5 Å from the defect (10 bonds), which is particular to this model, and the bands' shifts include that dipole. Atoms there moved by up to 0.7 Å, so in another cell the energy could differ by half an eV or more. By a continuum model that is good to about a factor of two, with a charge of −2 its periodic copies raise the formation energy by roughly 0.4 eV, against a lone defect's between the same electrodes.", "HSE06": -5.29, "LAK": -5.78, "r²SCAN": -5.63}], "agreement": {"margin": 0.05, "all methods": {"on_each_member's_sign": {"agree": 2, "disagree": 0}, "on_each_pair's_order": {"agree": 1, "disagree": 0}}, "LAK against HSE06": {"on_each_member's_sign": {"agree": 2, "disagree": 0}, "on_each_pair's_order": {"agree": 1, "disagree": 0}, "mean_difference": -0.35, "mean_absolute_difference_as_percent_of_the_mean_size": 12.6, "mean_absolute_difference_in_changes_between_members_as_percent_of_their_mean_size": 5.6}, "r²SCAN against HSE06": {"on_each_member's_sign": {"agree": 2, "disagree": 0}, "on_each_pair's_order": {"agree": 1, "disagree": 0}, "mean_difference": -0.22, "mean_absolute_difference_as_percent_of_the_mean_size": 7.9, "mean_absolute_difference_in_changes_between_members_as_percent_of_their_mean_size": 4.8}}}]}